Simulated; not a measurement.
{"formula": "LiTlNpF6", "space_group": "P-31c", "property": "magnetic ordering temperature, exchange couplings and magnons", "method": {"name": "r²SCAN+U (U = 1 eV on Np) fit to collinear orders' energies, with a classical Monte Carlo", "program": "The DFT code and UppASD 6.0.2", "known_error": "Our tests had too few crystals with such spins to give its error."}, "notes": ["These values belong to the calculated collinear order, which may well not be the real one, and another order would have others.", "The couplings are from the energies of collinear orders, with the relaxed crystal held. 10 runs were made, in cells of up to 36 atoms. The k-meshes have 15 to 32 points.", "The Curie–Weiss temperature is much rougher than an ordering temperature, and can have the wrong sign where couplings compete.", "With the same couplings, quantum spins S would have mean-field and Curie–Weiss temperatures (S + 1)/S times as large as these classical ones.", "With a U the couplings and magnons may still be too strong. Classical spins order too low, which can hide that in the temperature.", "The remaining notes are on the crystal's structure and ground state.", "The ground state's moments on neptunium are the spins alone, without the orbital moments that spin–orbit coupling brings. The real moments on neptunium, and their order, may be quite different, or they may vanish.", "With spin–orbit coupling a gap in r²SCAN+U is usually too narrow, so it needn't be nearer the real one than the gap without.", "r²SCAN+U can choose the wrong magnetic order, or give one to a crystal that really has none."], "caution": "Some of these results are doubtful; see the notes after them.", "structure": {"cell": {"a": 5.615, "c": 12.063}, "sites": [["Li", "2c", "1/3", "2/3", 0.25], ["Tl", "2b", 0, 0, 0], ["Np", "2d", "2/3", "1/3", 0.25], ["F", "12i", 0.0154, 0.3803, 0.1542]], "relaxed_in": "r²SCAN+U (U = 1 eV on Np)", "starting_structure": "a calculated one from the Alexandria database"}, "values": {"curie_temperature_K": null}, "ground_state": {"method": "r²SCAN+U", "program": "dft", "energy_above_hull_meV_per_atom": 86, "magnetic_order": "ferromagnetic", "kind_of_order_is_decided_in_this_method": false}, "notes_on_the_results": {"notes": ["Because of the f moments of Np, none of the figures below is given as a value.", "They are fitted to E = −Σ J e·e over pairs of unit vectors, so a positive J favours parallel spins. There are 3 couplings, out to 8.9 Å, which take in those of longer bonds. The fit misses the energies by 0.00 meV per spin, where those energies span 0.07 meV per spin. The spins are Np 3.0 μB, by the orders' net moments. Spin–orbit coupling is left out, and the functional describes the f moments of Np badly, so what follows may be far from the truth.", "The chief couplings in meV, each with the first atom's number of such neighbours: Np–Np +0.02 (6 at 5.61 Å), 0.00 (6 at 6.85 Å), 0.00 (6 at 8.86 Å).", "All of one atom's couplings add up to: Np +0.11 meV.", "In the model this order is stable against every small turn, so no spiral, canting or other order lies lower.", "In a classical Monte Carlo (UppASD) it orders at 0.26 K, against 0.42 K in mean field. The Curie–Weiss temperature is +0.42 K for these classical spins.", "Magnons, by UppASD's linear spin-wave theory without anisotropy: their band is 0.11 meV wide, and the stiffness D of ħω = Dq² is 0.24 meV Å², the geometric mean of three principal values that run from 0.04 to 0.57. That is an exchange stiffness A of 0.00 pJ/m.", "The remaining notes are on the crystal's structure and ground state.", "The magnetic order is undecided, since the lowest states are too close to rank with confidence."]}, "run_times": {"this_property": ["r²SCAN+U single point, 3 runs (spin-polarised): from 30 s (18 atoms, 32 k-points) to 68 s (36 atoms, 16 k-points) on 4 vCPUs (Intel Xeon), summing to 2.3 min.", "r²SCAN+U single point, 7 runs (36 atoms, spin-polarised): from 18 s to 52 s (both of those: 16 k-points) on 16 vCPUs (Intel Xeon), summing to 4.3 min.", "UppASD, classical Heisenberg Monte Carlo temperature scan with the model's ground state and spin waves (2 spins and 18 couplings per cell, supercells of some thousands of spins): 24 s on 16 vCPUs (AMD EPYC).", "Together these used 85 vCPU-minutes."]}}